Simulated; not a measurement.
{"formula": "RbAgPuTeSe2", "space_group": "P2_1/m", "property": "magnetic ground state among collinear orders", "method": {"name": "r²SCAN+rVV10", "program": "dft", "known_error": "On compounds of Ce, Yb and the actinides in our tests, it told rightly whether a magnet has a net moment or is an antiferromagnet in 29 of 41, and gave moments to 30 of 43 that have no magnetic order. Its competing phases and elements may have used any of our builds. Put on one zero, their energies agreed within 0.13 meV per atom in nine of ten, but about one magnetic run in fifty ended in another state."}, "notes": ["The moments are spins alone, and a site's is that within a sphere whose radius is about 0.4 of its atom's shortest bond.", "A label such as Se1 counts that element's sites, in the structure's order.", "The values with spin–orbit coupling rest on a further run, with no atom moved and the spins started along c. All the others leave it out. A small change in an actinide's spin doesn't show that the coupling matters little.", "The polarisation is averaged over about 0.1 eV.", "A partly filled 5f shell has several states in r²SCAN, and a calculation can end in one that is up to 0.1 eV per atom above the lowest, with another gap and another ranking of the magnetic orders. In our tests, r²SCAN's volumes for metals with moments on plutonium ran from 6% too small to 10% too large.", "The moments on plutonium are the spins alone, without the orbital moment, which opposes the spin and is usually as large or larger. The real moments on plutonium, and their order, may be quite different, and in many such metals they vanish. With five 5f electrons plutonium's real moment is about 1 μB at most, and with six it is zero, so a larger spin here doesn't mean a larger real moment.", "DFT can miss strong correlation in the 5f bands of plutonium, so the real states at the Fermi level may be quite different.", "r²SCAN+rVV10 can give a metal moments that are too large, or that the real one lacks, and can choose the wrong order."], "caution": "Some of these results are doubtful; see the notes after them.", "structure": {"cell": {"a": 8.962, "b": 4.257, "c": 10.232, "beta": 107.96}, "sites": [["Rb", "2e", 0.2019, 0.25, 0.2294], ["Ag", "2e", 0.0775, 0.25, 0.591], ["Pu", "2e", 0.6752, 0.25, 0.1498], ["Te", "2e", 0.7433, 0.25, 0.4625], ["Se", "2e", 0.1199, 0.25, 0.8626], ["Se", "2e", 0.5431, 0.25, 0.8583]], "relaxed_in": "r²SCAN+rVV10", "starting_structure": "a calculated one from the Open Quantum Materials Database"}, "values": {"magnetic_order": "ferromagnetic", "kind_of_order_is_decided_in_this_method": false, "net_moment_μB_per_formula_unit": 4.24, "magnetisation_T": 0.27, "site_moments_μB": {"Pu": [4.42, 4.37], "Te": -0.08, "Se1": -0.1, "Se2": -0.13}, "spin_polarisation_at_fermi_level_percent": 85, "with_spin_orbit": {"sizes_of_spin_moments_μB": {"Pu": 4.17}, "net_spin_moment_μB_per_formula_unit": 4.04}, "without_it_on_the_same_k_points": {"sizes_of_spin_moments_μB": {"Pu": 4.39}, "net_spin_moment_μB_per_formula_unit": 4.16}, "list_of_orders": [{"order": "spins opposed in none of the Pu–Pu pairs at 4.22 Å, all at 7.66 Å and none at 8.02 Å", "energy_meV_per_magnetic_atom": -0.5}, {"order": "parallel spins", "energy_meV_per_magnetic_atom": 0}, {"order": "spins opposed in 1/4 of the Pu–Pu pairs at 4.22 Å, 3/4 at 7.66 Å and 1/4 at 8.02 Å", "energy_meV_per_magnetic_atom": 0.2}, {"order": "spins opposed in half of the Pu–Pu pairs at 4.22 Å, half at 7.66 Å and half at 8.02 Å", "energy_meV_per_magnetic_atom": 9.5}, {"order": "spins opposed in all of the Pu–Pu pairs at 4.22 Å, all at 7.66 Å and none at 8.02 Å", "energy_meV_per_magnetic_atom": 63}]}, "ground_state": {"method": "r²SCAN+rVV10", "program": "dft", "energy_above_hull_meV_per_atom": 19}, "notes_on_the_results": {"notes": ["By their coarse meshes of k-points, the list's energies can be several meV off.", "The magnetic order is undecided, since the lowest states are too close to rank with confidence. One of them has opposed spins and no net moment, and the values are for another.", "This is the lowest state found from ten collinear starts. The list's distances and energies, per Pu, are from rougher runs with fewer k-points, on the structure to which parallel spins first relaxed. With the full k-points, the best other state (spins opposed in 1/4 of the pairs at 4.22 Å, 3/4 at 7.66 Å and 1/4 at 8.02 Å) lies 1.4 meV per Pu higher. Relaxing the crystal in its magnetic order failed or led to another order, so its structure is not its own minimum. The list leaves out further states, from +64 up.", "Parallel spins gain 6.7 meV per Pu by a distortion that changes the crystal's symmetry, to which an opposed order led, and the comparison allows for that. Much of that gain may come from another filling of the f orbitals, and not from the atoms' moves.", "A distortion to a lower symmetry shifts atoms by up to 0.03 Å, which is averaged out in the structure that is given. Before that averaging, half of Pu has 5 Se at 2.84 to 2.89 Å and half has 5 Se at 2.83 to 2.87 Å."]}}